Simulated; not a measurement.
{"formula": "Mg3MnTa2N6", "space_group": "C2/m", "property": "band gap", "method": {"name": "HSE06, without phonons or spin–orbit coupling", "program": "dft", "known_error": "In our tests on 44 magnetic insulators of 3d metals, HSE06 missed the measured gap, mostly an edge of absorption, by 0.7 eV on average, and was usually too wide."}, "notes": ["Whether the gap is direct is judged in the zone of the magnetic cell, which is twice as large as the crystal's primitive cell and folds its bands.", "HSE06 can hold up moments and open a false gap in a compound that is really a metal, as many with one d electron or a mixed valence are.", "HSE06 with spin–orbit coupling isn't set up here for magnets.", "Spin–orbit coupling, which is left out, may change this gap.", "The remaining notes are on the crystal's structure and ground state.", "r²SCAN can give a metal moments that are too large, or that the real one lacks, and can choose the wrong order."], "caution": "The crystal's structure or ground state is in some doubt; see the notes after the results.", "values": {"band_gap_eV": 0.72, "gap_type": "indirect", "least_direct_gap_eV": 0.97, "band_gap_with_spin_orbit_eV": null}, "structure": {"cell": {"a": 13.575, "b": 3.082, "c": 6.204, "beta": 103.25}, "sites": [["Mg", "2a", 0, 0, 0], ["Mg", "4i", 0.3367, 0, 0.6673], ["Mn", "2c", 0, 0, 0.5], ["Ta", "4i", 0.3432, 0, 0.1752], ["N", "4i", 0.1709, 0, 0.6029], ["N", "4i", 0.1695, 0, 0.0685], ["N", "4i", 0.5078, 0, 0.7578]], "relaxed_in": "r²SCAN", "starting_structure": "a calculated one from the Alexandria database"}, "ground_state": {"method": "r²SCAN", "program": "dft", "energy_above_hull_meV_per_atom": 45, "band_gap_eV": 0.0, "band_gap_with_spin_orbit_eV": 0.0, "magnetic_order": "antiferromagnetic"}, "notes_on_the_results": {"notes": ["The structure was relaxed as a metal's, since r²SCAN leaves it no gap.", "The remaining notes are on the crystal's structure and ground state.", "In its magnetic order, a distortion shifts atoms by up to 0.03 Å, which is averaged out in the structure that is given.", "The ground state's bands, in r²SCAN, touch or overlap only slightly, and that functional can close a real gap."]}, "run_times": {"this_property": ["HSE06 single point with band energies, 3 runs (24 atoms, 72 k-points, spin-polarised): from 1.9 min to 2.5 min (both of those: bands at 4 k-points) on 16 vCPUs (AMD EPYC), summing to 6.4 min.", "PBEsol+U single point, 2 runs (24 atoms, 12 k-points, spin-polarised): 9 to 10 s each on 4 vCPUs (AMD EPYC).", "PBEsol+U search for the lowest filling of the orbitals (24 atoms, 12 k-points, spin-polarised, light settings): 11 s on 4 vCPUs (AMD EPYC).", "Together these used 1.7 vCPU-hours."]}}